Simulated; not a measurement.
{"material": "monolayer PtS₂ on ZrSiTe", "family": "contacts to monolayer semiconductors", "design": {"channel": "PtS2", "contact": "ZrSiTe", "face": null}, "system": "monolayer PtS₂ on ZrSiTe", "channel": "PtS₂", "contact": "ZrSiTe", "contact_structure": "ZrSiS type", "contact_face": "(001)", "method": "One unstrained sheet on a slab of the contact, relaxed in r²SCAN+rVV10 by our DFT code, with 0.1 eV of Gaussian smearing, from a structure that the learned potential PET-MAD had chosen and relaxed. The free sheet's HSE06 band edges, with spin–orbit shifts from r²SCAN in VASP, are placed by the electrostatic potential at the sheet's innermost atoms. The values are the cells' weighted mean.", "check_against_measurements": {"summary": "Against published spectra of 18 monolayers on clean conductors (such as those of Bruix et al.), hole barriers were 0.20 eV off (root mean square, and 0.64 at worst), and the change from one channel to another 0.13 eV off, while three monolayer transistors' electron barriers (Xing et al. and Liu et al.) were 0.16 to 0.63 eV under the calculated ones. The change from one contact to another is much less sure: in those spectra it was 0.23 eV off, no better than predicting no change (0.20), and in devices, mostly of thicker flakes that were calculated as one sheet, it was 0.34 eV off against 0.42, a gain that rests on one laboratory's series, with only 5 of 14 large calculated changes measured at half their size or more. One more measured contact gave no result, as its relaxation didn't settle. A later comparison, with one spectrum each of MoSSe, WSSe, PtTe₂, phosphorene, arsenene and PbI₂ (such as that of Sakano et al.), was worse: their hole barriers were 0.38 eV off (0.73 for phosphorene), and a change of channel 0.41 eV, against 0.73 for predicting none. Beyond those, only the dichalcogenides of Mo and W, PtSe₂, InSe and GaSe were compared. The other properties, the metallic compounds and most of the other contacts weren't.", "properties": {"electron barrier": {"bar": "missed, with an error of 0.23 eV in a change of contact in spectra, against 0.20 for predicting no change, though it met the bar in devices and, over all the spectra, for a change of channel", "least_change_taken_as_resolved": "0.45 eV"}, "hole barrier": {"bar": "missed, with an error of 0.23 eV in a change of contact in spectra, against 0.20 for predicting no change, though it met the bar in devices and, over all the spectra, for a change of channel", "least_change_taken_as_resolved": "0.45 eV"}}, "failed": {"a barrier's change between two contacts, against spectra": "an error in a change of 0.23 eV, against a bar of 0.40 and 0.20 for predicting no change, though it beat that against devices"}}, "limits": "This is an ideal, clean and static contact to an undoped sheet, unlike a metal that is evaporated straight onto one. The free sheet's edges are moved rigidly, which leaves out the contact's screening of the gap and the mixing of their states. Barriers read from transistors can be far lower. Only pure Fe, Co and Ni have spin, and no charge density wave is looked for, though a contact's free top layer can relax into one. The sheet can shift one thin slab's work function by up to about 0.3 eV.", "definitions": "The electron barrier is the sheet's conduction edge less the Fermi level, and the hole barrier the Fermi level less its valence edge. The spacing is between the two facing planes of atoms. The work of separation parts the two without letting either relax.", "free_sheet": {"structure": "1T", "lattice_A": [3.523, 3.523], "ionisation_energy_eV": 6.964, "electron_affinity_eV": 4.313}, "values": {"electron_barrier_eV": 0.821, "hole_barrier_eV": 1.829, "work_function_of_slab_underside_eV": 4.889, "vacuum_level_change_on_adding_sheet_eV": 0.247, "rigid_work_of_separation_J_per_m2": 0.276, "spacing_between_outer_planes_A": 3.411}, "cells": [{"contact_thickness": "1 layer", "contact_strains": [0.0209, -0.0177], "area_A2": 204.26, "weight": 1, "values": {"electron_barrier_eV": 0.821, "hole_barrier_eV": 1.829, "work_function_of_slab_underside_eV": 4.889, "vacuum_level_change_on_adding_sheet_eV": 0.247, "rigid_work_of_separation_J_per_m2": 0.276, "spacing_between_outer_planes_A": 3.411}, "largest_force_eV_per_A": 0.031, "structure_from_learned_potential": {"cell_A": [[-1.762, -15.256, 0.0], [12.331, -9.154, 0.0], [0.0, 0.0, 26.959]], "symbols": ["Pt", "S", "S", "Pt", "S", "S", "Pt", "S", "S", "Pt", "S", "S", "Pt", "S", "S", "Pt", "S", "S", "Pt", "S", "S", "Pt", "S", "S", "Pt", "S", "S", "Pt", "S", "S", "Pt", "S", "S", "Pt", "S", "S", "Pt", "S", "S", "Pt", "S", "S", "Pt", "S", "S", "Pt", "S", "S", "Pt", "S", "S", "Pt", "S", "S", "Pt", "S", "S", "Te", "Te", "Te", "Te", "Te", "Te", "Te", "Te", "Te", "Te", "Te", "Te", "Te", "Te", "Te", "Zr", "Zr", "Zr", "Zr", "Zr", "Zr", "Zr", "Zr", "Zr", "Zr", "Zr", "Zr", "Zr", "Zr", "Zr", "Si", "Si", "Si", "Si", "Si", "Si", "Si", "Si", "Si", "Si", "Si", "Si", "Si", "Si", "Si", "Si", "Si", "Si", "Si", "Si", "Si", "Si", "Si", "Si", "Si", "Si", "Si", "Si", "Si", "Si", "Zr", "Zr", "Zr", "Zr", "Zr", "Zr", "Zr", "Zr", "Zr", "Zr", "Zr", "Zr", "Zr", "Zr", "Zr", "Te", "Te", "Te", "Te", "Te", "Te", "Te", "Te", "Te", "Te", "Te", "Te", "Te", "Te", "Te"], "positions_A": [[14.104, -35.17, 18.593], [14.118, -33.138, 19.85], [15.877, -34.148, 17.362], [12.341, -32.122, 18.63], [12.368, -30.089, 19.888], [14.082, -31.107, 17.359], [10.577, -29.065, 18.684], [10.591, -27.027, 19.937], [12.309, -28.056, 17.411], [19.387, -38.198, 18.702], [19.366, -36.154, 19.943], [21.15, -37.188, 17.454], [17.628, -35.148, 18.646], [17.606, -33.105, 19.882], [19.409, -34.132, 17.422], [15.867, -32.108, 18.592], [15.867, -30.074, 19.843], [17.649, -31.082, 17.363], [14.105, -29.068, 18.6], [14.131, -27.038, 19.859], [15.865, -28.043, 17.334], [12.345, -26.019, 18.653], [12.376, -23.984, 19.908], [14.077, -24.999, 17.359], [10.584, -22.961, 18.7], [10.594, -20.92, 19.947], [12.309, -21.941, 17.417], [21.146, -35.157, 18.699], [21.133, -33.116, 19.947], [22.9, -34.15, 17.461], [19.387, -32.099, 18.659], [19.358, -30.062, 19.911], [21.175, -31.089, 17.462], [17.628, -29.052, 18.609], [17.607, -27.019, 19.864], [19.427, -28.034, 17.416], [15.867, -26.011, 18.586], [15.868, -23.98, 19.843], [17.653, -24.992, 17.359], [14.104, -22.964, 18.608], [14.124, -20.933, 19.866], [15.863, -21.952, 17.338], [12.34, -19.908, 18.66], [12.36, -17.876, 19.92], [14.081, -18.9, 17.37], [10.578, -16.846, 18.702], [10.58, -14.81, 19.959], [12.322, -15.839, 17.426], [21.152, -29.054, 18.699], [21.134, -27.012, 19.946], [22.897, -28.025, 17.462], [19.39, -25.999, 18.656], [19.359, -23.962, 19.91], [21.166, -24.961, 17.464], [17.629, -22.955, 18.607], [17.613, -20.922, 19.862], [19.419, -21.923, 17.418], [-0.0, 0.016, 13.998], [-0.585, -5.081, 14.044], [2.355, -2.834, 14.018], [-1.159, -10.177, 14.005], [1.765, -7.927, 14.04], [4.699, -5.695, 14.04], [1.188, -13.018, 14.02], [4.112, -10.784, 14.031], [7.044, -8.553, 14.056], [3.525, -15.867, 14.031], [6.457, -13.644, 14.016], [9.395, -11.396, 14.046], [5.86, -18.717, 14.022], [8.811, -16.495, 14.008], [8.207, -21.558, 14.011], [0.885, -15.555, 12.641], [2.058, -5.388, 12.652], [3.228, -18.409, 12.646], [1.479, -10.475, 12.646], [4.407, -8.24, 12.651], [7.334, -6.008, 12.649], [3.823, -13.329, 12.644], [6.756, -11.092, 12.652], [9.684, -8.854, 12.649], [6.168, -16.183, 12.641], [9.107, -13.94, 12.65], [12.038, -11.697, 12.65], [8.516, -19.028, 12.637], [11.459, -16.781, 12.647], [10.866, -21.864, 12.635], [-0.293, -14.136, 10.517], [0.88, -3.966, 10.523], [2.056, -16.985, 10.518], [0.297, -9.052, 10.52], [3.23, -6.814, 10.523], [6.165, -4.579, 10.52], [2.646, -11.9, 10.519], [5.58, -9.664, 10.523], [8.512, -7.428, 10.522], [4.993, -14.751, 10.518], [7.93, -12.513, 10.523], [10.862, -10.274, 10.522], [7.341, -17.6, 10.517], [10.279, -15.359, 10.521], [9.689, -20.444, 10.516], [1.176, -1.423, 10.521], [0.592, -6.508, 10.523], [3.524, -4.272, 10.522], [0.006, -11.593, 10.519], [2.941, -9.356, 10.522], [5.872, -7.121, 10.523], [2.353, -14.441, 10.519], [5.289, -12.206, 10.522], [8.221, -9.969, 10.523], [4.698, -17.292, 10.52], [7.637, -15.055, 10.521], [10.572, -12.816, 10.524], [7.045, -20.141, 10.52], [9.987, -17.901, 10.52], [9.394, -22.987, 10.52], [0.0, 0.0, 8.401], [-0.587, -5.085, 8.401], [2.349, -2.848, 8.401], [-1.174, -10.171, 8.401], [1.762, -7.933, 8.401], [4.698, -5.696, 8.401], [1.174, -13.019, 8.401], [4.11, -10.781, 8.401], [7.047, -8.544, 8.401], [3.523, -15.866, 8.401], [6.459, -13.629, 8.401], [9.395, -11.391, 8.401], [5.872, -18.714, 8.401], [8.808, -16.477, 8.401], [8.221, -21.562, 8.401], [0.881, -15.561, 7.0], [2.055, -5.39, 7.0], [3.23, -18.409, 7.0], [1.468, -10.476, 7.0], [4.404, -8.238, 7.0], [7.34, -6.001, 7.0], [3.817, -13.324, 7.0], [6.753, -11.086, 7.0], [9.689, -8.849, 7.0], [6.166, -16.172, 7.0], [9.102, -13.934, 7.0], [12.038, -11.696, 7.0], [8.515, -19.02, 7.0], [11.451, -16.782, 7.0], [10.863, -21.867, 7.0]]}, "structure_after_dft": {"cell_A": [[-1.762, -15.256, 0.0], [12.331, -9.154, 0.0], [0.0, 0.0, 26.959]], "symbols": ["Pt", "S", "S", "Pt", "S", "S", "Pt", "S", "S", "Pt", "S", "S", "Pt", "S", "S", "Pt", "S", "S", "Pt", "S", "S", "Pt", "S", "S", "Pt", "S", "S", "Pt", "S", "S", "Pt", "S", "S", "Pt", "S", "S", "Pt", "S", "S", "Pt", "S", "S", "Pt", "S", "S", "Pt", "S", "S", "Pt", "S", "S", "Pt", "S", "S", "Pt", "S", "S", "Te", "Te", "Te", "Te", "Te", "Te", "Te", "Te", "Te", "Te", "Te", "Te", "Te", "Te", "Te", "Zr", "Zr", "Zr", "Zr", "Zr", "Zr", "Zr", "Zr", "Zr", "Zr", "Zr", "Zr", "Zr", "Zr", "Zr", "Si", "Si", "Si", "Si", "Si", "Si", "Si", "Si", "Si", "Si", "Si", "Si", "Si", "Si", "Si", "Si", "Si", "Si", "Si", "Si", "Si", "Si", "Si", "Si", "Si", "Si", "Si", "Si", "Si", "Si", "Zr", "Zr", "Zr", "Zr", "Zr", "Zr", "Zr", "Zr", "Zr", "Zr", "Zr", "Zr", "Zr", "Zr", "Zr", "Te", "Te", "Te", "Te", "Te", "Te", "Te", "Te", "Te", "Te", "Te", "Te", "Te", "Te", "Te"], "positions_A": [[14.104, -35.17, 18.614], [14.121, -33.142, 19.867], [15.874, -34.15, 17.374], [12.34, -32.12, 18.658], [12.369, -30.088, 19.909], [14.078, -31.108, 17.376], [10.576, -29.062, 18.709], [10.59, -27.026, 19.956], [12.305, -28.053, 17.427], [19.387, -38.202, 18.71], [19.363, -36.16, 19.949], [21.153, -37.189, 17.473], [17.627, -35.154, 18.656], [17.603, -33.113, 19.891], [19.41, -34.136, 17.439], [15.865, -32.111, 18.61], [15.865, -30.078, 19.854], [17.648, -31.089, 17.381], [14.103, -29.067, 18.62], [14.131, -27.038, 19.871], [15.862, -28.047, 17.351], [12.342, -26.015, 18.676], [12.377, -23.984, 19.925], [14.072, -24.999, 17.376], [10.581, -22.957, 18.727], [10.594, -20.919, 19.968], [12.303, -21.94, 17.435], [21.145, -35.157, 18.718], [21.129, -33.119, 19.964], [22.898, -34.145, 17.478], [19.385, -32.103, 18.677], [19.353, -30.066, 19.923], [21.173, -31.089, 17.479], [17.626, -29.056, 18.622], [17.603, -27.022, 19.869], [19.428, -28.042, 17.428], [15.864, -26.012, 18.597], [15.867, -23.982, 19.849], [17.652, -24.997, 17.37], [14.101, -22.963, 18.625], [14.122, -20.937, 19.883], [15.861, -21.949, 17.357], [12.339, -19.907, 18.684], [12.357, -17.878, 19.942], [14.08, -18.896, 17.397], [10.578, -16.848, 18.725], [10.574, -14.811, 19.974], [12.324, -15.838, 17.453], [21.15, -29.054, 18.722], [21.132, -27.014, 19.96], [22.896, -28.028, 17.48], [19.389, -26.004, 18.668], [19.36, -23.968, 19.911], [21.169, -24.971, 17.472], [17.628, -22.959, 18.616], [17.616, -20.929, 19.868], [19.419, -21.929, 17.421], [-0.003, 0.013, 13.985], [-0.587, -5.08, 14.028], [2.353, -2.834, 13.998], [-1.164, -10.178, 13.992], [1.763, -7.926, 14.025], [4.7, -5.693, 14.019], [1.186, -13.019, 14.005], [4.108, -10.783, 14.014], [7.043, -8.551, 14.029], [3.523, -15.867, 14.014], [6.455, -13.642, 13.999], [9.392, -11.397, 14.029], [5.86, -18.715, 14.007], [8.809, -16.492, 13.988], [8.208, -21.558, 13.993], [0.883, -15.555, 12.632], [2.055, -5.388, 12.644], [3.229, -18.406, 12.637], [1.473, -10.474, 12.639], [4.404, -8.238, 12.644], [7.334, -6.002, 12.639], [3.818, -13.327, 12.637], [6.752, -11.088, 12.643], [9.682, -8.851, 12.639], [6.163, -16.178, 12.633], [9.103, -13.935, 12.641], [12.034, -11.697, 12.64], [8.512, -19.024, 12.63], [11.455, -16.78, 12.639], [10.865, -21.865, 12.629], [-0.293, -14.136, 10.507], [0.88, -3.966, 10.513], [2.055, -16.984, 10.509], [0.295, -9.051, 10.511], [3.229, -6.814, 10.514], [6.164, -4.577, 10.51], [2.644, -11.899, 10.51], [5.578, -9.663, 10.514], [8.512, -7.426, 10.512], [4.991, -14.749, 10.509], [7.927, -12.511, 10.513], [10.861, -10.273, 10.512], [7.339, -17.597, 10.508], [10.277, -15.358, 10.512], [9.688, -20.444, 10.507], [1.174, -1.423, 10.51], [0.589, -6.508, 10.513], [3.523, -4.272, 10.512], [0.004, -11.594, 10.509], [2.938, -9.356, 10.512], [5.87, -7.121, 10.512], [2.351, -14.442, 10.508], [5.286, -12.205, 10.511], [8.219, -9.969, 10.513], [4.696, -17.291, 10.508], [7.635, -15.054, 10.51], [10.569, -12.815, 10.512], [7.042, -20.14, 10.509], [9.986, -17.901, 10.51], [9.392, -22.986, 10.509], [0.0, 0.0, 8.381], [-0.587, -5.085, 8.381], [2.349, -2.848, 8.381], [-1.174, -10.171, 8.381], [1.762, -7.933, 8.381], [4.698, -5.696, 8.381], [1.174, -13.019, 8.381], [4.11, -10.781, 8.381], [7.047, -8.544, 8.381], [3.523, -15.866, 8.381], [6.459, -13.629, 8.381], [9.395, -11.391, 8.381], [5.872, -18.714, 8.381], [8.808, -16.477, 8.381], [8.221, -21.562, 8.381], [0.881, -15.561, 7.007], [2.055, -5.39, 7.007], [3.23, -18.409, 7.007], [1.468, -10.476, 7.007], [4.404, -8.238, 7.007], [7.34, -6.001, 7.007], [3.817, -13.324, 7.007], [6.753, -11.086, 7.007], [9.689, -8.849, 7.007], [6.166, -16.172, 7.007], [9.102, -13.934, 7.007], [12.038, -11.696, 7.007], [8.515, -19.02, 7.007], [11.451, -16.782, 7.007], [10.863, -21.867, 7.007]]}}], "run_times": ["starting structure from the learned potential PET-MAD (147 atoms): 52 s on 16 vCPUs (AMD EPYC).", "r²SCAN+rVV10 relaxation in our DFT code (147 atoms): 631 s on 60 vCPUs (Intel Xeon).", "r²SCAN+rVV10 single point in our DFT code (147 atoms): 165 s on 60 vCPUs (AMD EPYC).", "r²SCAN+rVV10 single points on the whole and its two parts in our DFT code (147 atoms): 316 s on 60 vCPUs (Intel Xeon)."]}